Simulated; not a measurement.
{"formula": "BaFe2Ga3", "space_group": "Cmcm", "property": "Bader charges", "method": {"name": "r²SCAN, with Bader's analysis of the density", "program": "our DFT code", "known_error": "In our tests on over 100 crystals, our DFT code's and VASP's mean charges of an element differed by 0.01 e in the median, and by about 0.3 e at most, in perchlorates, where our DFT code's match a calculation with all the electrons."}, "notes": ["Sites are numbered by element in the order of the structure's list, and are given only where an element's atoms differ by 0.05 e or more.", "A Bader charge is not an oxidation state: in a salt it's usually smaller, and in an alloy it also counts how the atoms share the space.", "Our own script averages the atoms' charges, and gives any maximum of the density on a bond between two like atoms of a non-metal or metalloid to those atoms.", "Electrons between the atoms, as in an electride, count as an atom's unless the density has a maximum there.", "The remaining notes are on the crystal's structure and ground state.", "r²SCAN puts the magnetic metals Cr, Fe and Co too low in energy beside many of their compounds, so one that has been made can seem unstable, most of all where that element is among its competing phases.", "r²SCAN can give a metal moments that are too large, or that the real one lacks, and can choose the wrong order."], "values": {"mean_charges_e": {"Ba": 1.14, "Fe": -0.02, "Ga": -0.37}, "charges_of_unlike_sites_e": {"Ga1": -0.28, "Ga2": -0.41}, "mean_basin_volumes_Å3": {"Ba": 26.3, "Fe": 14.9, "Ga": 19.4}}, "structure": {"cell": {"a": 10.845, "b": 8.279, "c": 5.098}, "sites": [["Ba", "4c", 0, 0.1557, 0.25], ["Fe", "8e", 0.3011, 0, 0], ["Ga", "4c", 0, 0.5618, 0.25], ["Ga", "8g", 0.2053, 0.7689, 0.25]], "relaxed_in": "r²SCAN", "starting_structure": "a calculated one from the Alexandria database"}, "ground_state": {"method": "r²SCAN", "program": "our DFT code", "energy_above_hull_meV_per_atom": 111, "magnetic_order": "antiferromagnetic"}, "run_times": {"this_property": ["Our DFT code, r²SCAN single point with Bader charges (12 atoms, 360 k-points, spin-polarised): 85 s on 16 vCPUs (Intel Xeon)."]}}